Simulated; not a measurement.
{"reaction": "[Ce(H₂O)₈]³⁺ + HO₂⁻ ⇌ [Ce(HO₂)(H₂O)₆]²⁺ + 2 H₂O", "what": "Binding of HO₂⁻, to give Ce(III) with 1 × peroxide, at a net charge of +2", "ligand": {"name": "peroxide", "as_a_neutral_molecule": "H₂O₂", "SMILES_without_its_movable_protons,_and_with_its_donors_numbered": "[O-:1][O-:2]"}, "about": "An equilibrium in water at 25 °C and infinite dilution, of the sort that decides what wet etches, cleans and polishes dissolve and keep in solution. A complex here has one central atom, and is given in its lowest form found, with whatever number of bound waters that has. Ions and ligands are crossed to fill series, so many of these species would really precipitate, polymerise or react further, or form too slowly to be seen, and none of that is considered.", "series": ["Binding of HO₂⁻, to give M(III) with 1 × peroxide, at a net charge of +2", "Binding of L, with a charge of −1, to give Ce(III) with 1 × L, at a net charge of +2", "Binding of HO₂⁻, to give Ce(III) with n × peroxide, at a net charge of +3 − n"], "method": {"solvent": "There are two models of the water, both inside a continuum. The fuller one gives each solute 12 explicit outer waters, beyond any that are bound to its centre. The other has no outer waters. The continuum has no hydrogen bonds, and hydrates small or highly charged ions too weakly, so without outer waters a reaction that neutralises charge is often too favourable by many powers of ten.", "structures": "The learned potential OrbMol-v2, with a cheap continuum and corrections from DFT, searched the number of bound waters, the donors, the protons' places, the shape and the conformation. The lowest forms were then relaxed in B3LYP-D4 by PySCF, in C-PCM water with SMD's radii, with def2-SVP on H to F, def2-TZVP on heavier atoms (less the main groups' f functions), and diffuse functions on N, chalcogens and halogens. They were ranked by their free energy in ωB97M-V, the main method, less 8 kJ/mol for each bound water, which is our estimate of its gain from outer waters. The lowest was given outer waters, as were any close second and any likely form with one or two more bound waters, which may last only among outer ones. The lowest of those was then taken, by that method and the potential's vibrations, or by DFT's own where those were in doubt. It's used in every method. The model with no outer waters uses the form from which that cluster was begun, which needn't be its own lowest. Except under its clusters, a species is described below as it is with no outer waters.", "outer_waters": "The learned potential searched about 250 arrangements of the outer waters on that form, and B3LYP-D4 relaxed the whole of the likeliest cluster in which the solute keeps its protons and ligands. Its vibrations are from one-sided differences of DFT's forces, less the potential's estimate of their anharmonic error. A solute X has the chemical potential of X(H₂O)₁₂, less that of (H₂O)₁₂ at a twelfth of the liquid's concentration. One minimum so stands for the liquid's many arrangements. Bound waters may come off as it relaxes, which leaves more than 12 outer ones, and those further ones are subtracted at water's own chemical potential. The solute's conformation isn't searched again among the waters, so it may keep an inner hydrogen bond that they would really open. A free ligand, or an ion with only water's ligands, usually has the mean of two or three independent searches. Any CCSD(T) value with outer waters is ωB97M-V's, plus what CCSD(T) changes in the reaction without them, in which each proton is for this counted as H₃O⁺ less H₂O. There is none if a species has another form among the waters.", "free_energies": "All methods share the terms for nuclear motion: a rigid rotor with B3LYP-D4's unscaled harmonic vibrations, from differences of its forces, with Grimme's free-rotor entropy for modes under about 100 cm⁻¹. Small imaginary wavenumbers, which waters' nearly free turns often give, count as real. The terms include the spin's multiplicity and the symmetry number, which for a complex and its clusters is that of its donors on the nearest ideal polyhedron, halved if it's chiral and its ligand isn't. A linear complex has the whole molecule's, if that is larger. Other forms, conformers and orbital degeneracy aren't counted. Solutes are at 1 mol/L, and water is the pure liquid.", "stand_ins": "So it searched again, with a closed-shell element standing in for the centre, for the forms and outer waters of [Ce(H₂O)₈]³⁺, and for the forms and outer waters of [Ce(HO₂)(H₂O)₆]²⁺. DFT relaxed both results with the real element, and the second was taken if it was clearly lower or a new form.", "energies": "Final energies are single points by PySCF, in the def2-TZVPD basis with density fitting, in SMD's continuum of water at 25 °C, with SMD18's radii for Br and I and at least 2 Å for each metal. Elements past Kr have def2's scalar-relativistic core potentials, and there is no other relativity, no spin–orbit coupling and no counterpoise correction. The second continuum is C-PCM, with 1.2 times the van der Waals radii (1.32 Å for H, and at least 2.4 Å for metals) and no surface tensions. The values in a vacuum are on the same structures. There most ions with two or more negative charges don't bind their last electrons, which only the basis holds in. Ce has def2-TZVP, with no diffuse functions. Open shells are unrestricted. Several fillings of the centre's open shell were tried where its levels lie close. ", "water": "With outer waters, a water molecule's chemical potential is the step from (H₂O)₁₂ to (H₂O)₁₃, by the means of about 16 searches of each. Without them, it's that of one molecule in the continuum, at 55.34 mol/L.", "properties": "Charges, spins and Wiberg's bond orders are of ωB97M-V's orbitals in SMD, in intrinsic atomic orbitals that are built on the free atoms' Hartree–Fock orbitals. The frontier levels are that calculation's too, where the lowest empty one is often a diffuse state, and the dipole is about the centre of mass.", "tests": "Of 464 species that were searched again with twice the starts, 13 came out over 14 kJ/mol lower with outer waters, which is 2.5 powers of ten in a constant, and 13 as much higher. The largest fall was 25 kJ/mol. Of 925 searches of outer waters on ions that had several, 1 ended over 25 kJ/mol above their middle one, or the lower of two. Such a stray is left out, but wouldn't be noticed in a complex with a ligand, which nearly always has only one. In 189 reactions with no outer waters, ωB97M-V/def2-QZVPPD was 2.9 kJ/mol from the main method on average (4.2% of their free energies' mean size). In 189 reactions with no outer waters, ωB97M-V by Psi4 was 0.9 kJ/mol from the main method on average (1.3% of their free energies' mean size).", "runs": "The runs below include those on rival forms, whose warnings needn't apply to the forms that are used."}, "results": [{"model": "with 12 outer waters", "equation": "[Ce(H₂O)₈]³⁺ + HO₂⁻ ⇌ [Ce(HO₂)(H₂O)₆]²⁺ + 2 H₂O", "known_error": "Against 553 binding constants that were measured, or follow from measured constants, ωB97M-V's values with 12 outer waters were 2.5 powers of ten off on average (50% of their mean size), with a mean error of +1.8. The other methods' average misses were: PBE0-D3(BJ) 3.3, r²SCAN-D4 2.9, CCSD(T) 2.5 (on 131). Between like-charged cases that differ only in the ion or the ligand, the 2741 changes were off by 67% of their measured mean size, and 92% of the 1754 of a power of ten or more had the right sign. Within one oxidation state, the 2708 changes were off by 67% of their measured mean size, and 92% of the 1736 of a power of ten or more had the right sign. The check of ωB97M-V, whose marks were 2 powers of ten, 50% and 85%, was missed. For the 172 with a ligand that we class, like this one, as binding by two donors, the mean error was +2.3, with a standard deviation of 1.8. For the 51 with this case's charges, the mean error was +0.3, with a standard deviation of 2.1. For the 12 with this ion, the mean error was +1.8, with a standard deviation of 2.0. Too few have this ligand to give an error for those.", "scatter": "Independent searches of one solute's outer waters scatter by about 6 kJ/mol, which here is a standard deviation of about 1.4 in the value.", "log₁₀ K of binding": {"ωB97M-V": 5.6, "PBE0-D3(BJ)": 5.8, "r²SCAN-D4": 5.8}, "agreement": "The 3 methods agree in sign, and span 0.2, or 4% of ωB97M-V's value. They share the structures and the model of the water, whose errors aren't in that spread."}, {"model": "with no outer waters", "equation": "[Ce(H₂O)₈]³⁺ + HO₂⁻ ⇌ [Ce(HO₂)(H₂O)₆]²⁺ + 2 H₂O", "known_error": "Against 553 binding constants that were measured, or follow from measured constants, ωB97M-V's values with no outer waters were 9.3 powers of ten off on average (185% of their mean size), with a mean error of +9.3. The other methods' average misses were: PBE0-D3(BJ) 10.0, r²SCAN-D4 10.1, LC-ωPBE-D3(BJ) 10.4, CCSD(T) 9.1 (on 188). Between like-charged cases that differ only in the ion or the ligand, the 2741 changes were off by 121% of their measured mean size, and 93% of the 1754 of a power of ten or more had the right sign. Within one oxidation state, the 2708 changes were off by 120% of their measured mean size, and 93% of the 1736 of a power of ten or more had the right sign. The check of ωB97M-V, whose marks were 2 powers of ten, 50% and 85%, was missed. For the 172 with a ligand that we class, like this one, as binding by two donors, the mean error was +9.8, with a standard deviation of 4.6. For the 51 with this case's charges, the mean error was +10.5, with a standard deviation of 5.4. For the 12 with this ion, the mean error was +8.8, with a standard deviation of 4.4. Too few have this ligand to give an error for those.", "log₁₀ K of binding": {"ωB97M-V": 13.5, "PBE0-D3(BJ)": 14.6, "r²SCAN-D4": 16.1, "LC-ωPBE-D3(BJ)": 14.0}, "agreement": "The 4 methods agree in sign, and span 2.6, or 19% of ωB97M-V's value. They share the structures and the model of the water, whose errors aren't in that spread.", "in_another_continuum": {"ωB97M-V in C-PCM": 22.5}}], "free_energy's_parts_kJ_per_mol": {"ωB97M-V energy in a vacuum": -1206.4, "ωB97M-V SMD solvation": 1142.2, "B3LYP-D4 nuclear motion, with spin and symmetry": -13.0, "total with no outer waters": -77.3, "ωB97M-V change to the model with outer waters": 45.4, "total with 12 outer waters": -31.9}, "species": [{"species": "[Ce(H₂O)₈]³⁺", "spin": "doublet", "spins_tried": ["doublet"], "ωB97M-V_⟨S²⟩": 0.75, "coordination_number": 8, "shape": "square antiprismatic", "bonds_to_the_centre": [{"donor": "H₂O", "B3LYP-D4_lengths_Å": [2.553, 2.557, 2.558, 2.562, 2.57, 2.571, 2.587, 2.587], "ωB97M-V_bond_orders": [0.32, 0.32, 0.32, 0.32, 0.31, 0.31, 0.3, 0.3]}], "ωB97M-V_charges_e": {"Ce": 1.59, "H₂O, on average": 0.18}, "ωB97M-V_spin_on_the_centre": 1.0, "most_positive_proton": {"on": "O", "ωB97M-V_charge_e": 0.432, "B3LYP-D4_bond_length_Å": 0.971}, "ωB97M-V_levels_eV": {"highest filled": -9.406, "lowest empty": 0.148}, "ωB97M-V_dipole_D": 0.64, "ωB97M-V_SMD_solvation_energy_kJ_per_mol": -1853.2, "B3LYP-D4_zero_point_energy_kJ_per_mol": 493.0, "symmetry_number": 8, "searched": {"relaxations by the learned potential": 528, "constitutions ranked by DFT": 22, "forms that DFT began to relax": 13}, "other_forms": [{"form": "[Ce(H₂O)₉]³⁺", "spin": "doublet", "shape": "tricapped trigonal prismatic", "donors": {"H₂O": 9}, "free_energy_above_it_with_no_outer_waters_kJ_per_mol": {"ωB97M-V": -2.5, "PBE0-D3(BJ)": 3.0, "r²SCAN-D4": -5.6, "LC-ωPBE-D3(BJ)": 4.5}}, {"form": "[Ce(H₂O)₇]³⁺", "spin": "doublet", "shape": "capped octahedral", "donors": {"H₂O": 7}, "free_energy_above_it_with_no_outer_waters_kJ_per_mol": {"ωB97M-V": 10.2, "PBE0-D3(BJ)": 6.1, "r²SCAN-D4": 14.4, "LC-ωPBE-D3(BJ)": 4.2}}], "forms_compared_with_outer_waters": {"about": "Each is from its own search, and as DFT left it. ", "forms": [{"form": "[Ce(H₂O)₈]³⁺", "spin": "doublet", "shape": "square antiprismatic", "donors": {"H₂O": 8}}, {"form": "[Ce(H₂O)₉]³⁺", "spin": "doublet", "shape": "capped square antiprismatic", "donors": {"H₂O": 9}}]}, "its_clusters_with_outer_waters": [{"hydrogen_bonds_given_to_the_outer_waters": 15, "hydrogen_bonds_taken_from_them": 6, "ωB97M-V_charge_on_them_e": 0.63, "B3LYP-D4_bonds_to_the_centre_Å": {"H₂O": [2.527, 2.54, 2.597, 2.598, 2.6, 2.601, 2.615, 2.618]}, "ωB97M-V_chemical_potential_less_that_with_no_outer_waters_kJ_per_mol": -4.1}, {"hydrogen_bonds_given_to_the_outer_waters": 15, "hydrogen_bonds_taken_from_them": 2, "ωB97M-V_charge_on_them_e": 0.85, "B3LYP-D4_bonds_to_the_centre_Å": {"H₂O": [2.527, 2.531, 2.538, 2.554, 2.568, 2.568, 2.625, 2.665]}, "ωB97M-V_chemical_potential_less_that_with_no_outer_waters_kJ_per_mol": -20.2}]}, {"species": "HO₂⁻", "spin": "singlet", "the_ligands'_movable_protons_are_on": {"O": 1}, "most_positive_proton": {"on": "O", "ωB97M-V_charge_e": 0.394, "B3LYP-D4_bond_length_Å": 0.971}, "ωB97M-V_most_negative_donor's_charge_e": -0.85, "ωB97M-V_levels_eV": {"highest filled": -8.121, "lowest empty": 1.699}, "ωB97M-V_dipole_D": 3.72, "ωB97M-V_SMD_solvation_energy_kJ_per_mol": -365.7, "B3LYP-D4_zero_point_energy_kJ_per_mol": 34.9, "symmetry_number": 1, "searched": {"relaxations by the learned potential": 88, "constitutions ranked by DFT": 1, "forms that DFT began to relax": 3}, "its_clusters_with_outer_waters": [{"hydrogen_bonds_given_to_the_outer_waters": 1, "hydrogen_bonds_taken_from_them": 5, "ωB97M-V_charge_on_them_e": -0.4, "ωB97M-V_chemical_potential_less_that_with_no_outer_waters_kJ_per_mol": -34.4}, {"hydrogen_bonds_given_to_the_outer_waters": 1, "hydrogen_bonds_taken_from_them": 5, "ωB97M-V_charge_on_them_e": -0.4, "ωB97M-V_chemical_potential_less_that_with_no_outer_waters_kJ_per_mol": -32.3}, {"hydrogen_bonds_given_to_the_outer_waters": 1, "hydrogen_bonds_taken_from_them": 4, "ωB97M-V_charge_on_them_e": -0.36, "ωB97M-V_chemical_potential_less_that_with_no_outer_waters_kJ_per_mol": -36.6}]}, {"species": "[Ce(HO₂)(H₂O)₆]²⁺", "spin": "doublet", "spins_tried": ["doublet"], "ωB97M-V_⟨S²⟩": 0.751, "coordination_number": 8, "shape": "distorted square antiprismatic", "bonds_to_the_centre": [{"donor": "O of HO₂", "B3LYP-D4_lengths_Å": [2.296], "ωB97M-V_bond_orders": [0.66]}, {"donor": "OH of HO₂", "B3LYP-D4_lengths_Å": [2.549], "ωB97M-V_bond_orders": [0.28]}, {"donor": "H₂O", "B3LYP-D4_lengths_Å": [2.583, 2.585, 2.585, 2.587, 2.607, 2.616], "ωB97M-V_bond_orders": [0.3, 0.3, 0.3, 0.29, 0.28, 0.28]}], "ωB97M-V_charges_e": {"Ce": 1.49, "HO₂": -0.47, "H₂O, on average": 0.16}, "ωB97M-V_spin_on_the_centre": 1.01, "the_ligands'_movable_protons_are_on": {"O, bound to the centre": 1}, "most_positive_proton": {"on": "O", "ωB97M-V_charge_e": 0.43, "B3LYP-D4_bond_length_Å": 0.971}, "ωB97M-V_levels_eV": {"highest filled": -8.804, "lowest empty": 0.239}, "ωB97M-V_dipole_D": 17.52, "ωB97M-V_SMD_solvation_energy_kJ_per_mol": -1015.1, "B3LYP-D4_zero_point_energy_kJ_per_mol": 411.5, "symmetry_number": 0.5, "searched": {"relaxations by the learned potential": 792, "constitutions ranked by DFT": 86, "forms that DFT began to relax": 18}, "other_forms": [{"form": "[Ce(HO₂)(H₂O)₇]²⁺", "spin": "doublet", "shape": "capped square antiprismatic", "donors": {"OH of HO₂": 1, "O of HO₂": 1, "H₂O": 7}, "the_ligands'_movable_protons_are_on": {"O, bound to the centre": 1}, "free_energy_above_it_with_no_outer_waters_kJ_per_mol": {"ωB97M-V": -3.0, "PBE0-D3(BJ)": 2.2, "r²SCAN-D4": -1.3, "LC-ωPBE-D3(BJ)": 3.0}}, {"form": "[Ce(HO₂)(H₂O)₅]²⁺", "spin": "doublet", "shape": "capped trigonal prismatic", "donors": {"O of HO₂": 1, "OH of HO₂": 1, "H₂O": 5}, "the_ligands'_movable_protons_are_on": {"O, bound to the centre": 1}, "free_energy_above_it_with_no_outer_waters_kJ_per_mol": {"ωB97M-V": 9.1, "PBE0-D3(BJ)": 4.3, "r²SCAN-D4": 14.4, "LC-ωPBE-D3(BJ)": 2.9}}], "B3LYP-D4_harmonic_wavenumbers_cm⁻¹": "28i 57 60 68 69 80 81 84 89 91 93 100 108 111 115 122 130 145 209 215 221 228 232 237 242 251 255 258 264 274 302 364 372 378 388 392 393 401 456 895 1273 1561 1564 1565 1566 1566 1568 3710 3757 3758 3758 3758 3759 3759 3835 3836 3837 3837 3838 3839", "B3LYP-D4_atoms_Å": "Ce 0.000 0.000 0.000; O -0.173 -1.953 1.194; O 0.073 -1.048 2.322; O -1.879 0.222 -1.761; O 2.558 -0.477 0.160; O 1.044 2.001 1.256; O 0.387 -1.848 -1.769; O 1.067 1.252 -2.034; O -2.087 0.987 1.163; H 0.994 -1.241 2.575; H -1.665 0.064 -2.694; H -2.430 1.021 -1.753; H 2.922 -1.005 -0.568; H 3.116 0.316 0.201; H 1.686 1.807 1.958; H 1.460 2.690 0.713; H 0.823 -1.553 -2.585; H 0.886 -2.628 -1.479; H 1.957 1.618 -1.908; H 0.545 1.976 -2.417; H -1.993 1.205 2.103; H -2.522 1.756 0.761", "forms_compared_with_outer_waters": {"about": "Each is from its own search, and as DFT left it. Their free energies are by ωB97M-V and the learned potential's vibrations, and are unsure by about 10 kJ/mol. ", "forms": [{"form": "[Ce(HO₂)(H₂O)₆]²⁺", "spin": "doublet", "shape": "dodecahedral", "donors": {"O of HO₂": 1, "OH of HO₂": 1, "H₂O": 6}, "the_ligands'_movable_protons_are_on": {"O, bound to the centre": 1}, "free_energy_kJ_per_mol": 0}, {"form": "[Ce(HO₂)(H₂O)₇]²⁺", "spin": "doublet", "shape": "capped square antiprismatic", "donors": {"OH of HO₂": 1, "O of HO₂": 1, "H₂O": 7}, "the_ligands'_movable_protons_are_on": {"O, bound to the centre": 1}, "free_energy_kJ_per_mol": 8}]}, "its_clusters_with_outer_waters": [{"hydrogen_bonds_given_to_the_outer_waters": 13, "hydrogen_bonds_taken_from_them": 4, "ωB97M-V_charge_on_them_e": 0.57, "B3LYP-D4_bonds_to_the_centre_Å": {"O of HO₂": [2.353], "OH of HO₂": [2.562], "H₂O": [2.546, 2.572, 2.577, 2.578, 2.615, 2.619]}, "ωB97M-V_chemical_potential_less_that_with_no_outer_waters_kJ_per_mol": -19.2}], "the_first_cluster's_B3LYP-D4_atoms_Å": "Ce 0.000 0.000 0.000; O -0.245 -1.979 1.249; O 0.075 -1.050 2.335; O -2.033 0.049 -1.583; O 2.583 -0.432 0.000; O 0.981 1.872 1.466; O 0.421 -1.732 -1.863; O 0.789 1.799 -1.726; O -2.057 0.931 1.176; H 1.038 -1.232 2.533; H -1.857 0.191 -2.546; H -2.608 0.801 -1.331; H 2.896 -1.202 -0.520; H 3.310 0.228 0.074; H 1.648 1.603 2.138; H 1.453 2.524 0.904; H 0.679 -1.209 -2.658; H 1.223 -2.263 -1.644; H 1.462 2.404 -1.335; H 0.059 2.369 -2.070; H -1.960 1.134 2.133; H -2.498 1.676 0.718; O 2.728 -2.972 -1.031; H 2.417 -3.450 -0.219; H 3.244 -3.606 -1.550; O -3.144 2.543 -0.777; H -4.051 2.834 -0.955; H -2.589 2.903 -1.510; O 1.644 -3.875 1.284; H 0.873 -3.236 1.287; H 1.265 -4.760 1.387; O -3.071 -0.072 -6.302; H -2.829 0.336 -7.149; H -3.035 -1.027 -6.474; O 3.088 1.140 3.137; H 3.053 0.172 3.272; H 3.275 1.529 4.005; O 2.707 -1.551 2.523; H 2.649 -2.518 2.405; H 2.766 -1.199 1.603; O 2.572 3.300 -0.326; H 3.370 2.805 -0.020; H 2.823 4.232 -0.398; O -1.519 0.743 -4.179; H -2.033 0.432 -4.961; H -0.585 0.464 -4.307; O 4.348 1.537 0.712; H 4.076 1.455 1.657; H 5.316 1.494 0.699; O -1.461 0.787 3.851; H -0.907 0.062 3.497; H -0.829 1.437 4.194; O 1.124 0.088 -3.821; H 1.944 0.111 -4.336; H 1.206 0.784 -3.124; O -1.386 3.079 -2.807; H -1.292 3.886 -3.334; H -1.518 2.338 -3.451"}], "run_times": ["a search by a learned potential (OrbMol-v2, with a cheap continuum), with single points by B3LYP-D4 in C-PCM water in PySCF, 4 runs (3 to 31 atoms): 18 to 694 s each on 8 vCPUs (AMD EPYC).", "relaxation of the likeliest forms by B3LYP-D4 in C-PCM water, in PySCF, 8 runs (22 to 31 atoms): 310 to 2,085 s each on 16 vCPUs (AMD EPYC, Intel Xeon).", "a search by a learned potential (OrbMol-v2, with a cheap continuum), with single points and forces by B3LYP-D4 in C-PCM water in PySCF, 3 runs (22 to 31 atoms): 680 to 2,070 s each on 8 vCPUs (AMD EPYC).", "a search by a learned potential (OrbMol-v2, with a cheap continuum and a closed-shell stand-in for the centre), with single points by B3LYP-D4 in C-PCM water in PySCF, 2 runs (28 atoms): 506 to 1,087 s each on 8 vCPUs (AMD EPYC, Intel Xeon).", "a search by a learned potential (OrbMol-v2, with a cheap continuum and a closed-shell stand-in for the centre), with single points and forces by B3LYP-D4 in C-PCM water in PySCF, 3 runs (28 to 31 atoms): 740 to 2,589 s each on 8 vCPUs (AMD EPYC).", "relaxation of the likeliest forms by B3LYP-D4 in C-PCM water, in PySCF, 2 runs (16 to 19 atoms): 372 to 456 s each on 8 vCPUs (AMD EPYC).", "relaxation of the likeliest forms by B3LYP-D4 in C-PCM water, in PySCF, 2 runs (3 atoms): 17 to 31 s each on 4 vCPUs (AMD EPYC).", "vibrations by B3LYP-D4 in C-PCM water, in PySCF, 2 runs (3 atoms): 5 to 7 s each on 4 vCPUs (AMD EPYC).", "def2-TZVPD single points in PySCF, in four functionals in SMD water, and in ωB97M-V also in C-PCM and a vacuum, 13 runs (3 to 25 atoms): 11 to 1,879 s each on 4 vCPUs (AMD EPYC, Intel Xeon).", "def2-TZVPD single points in PySCF, in four functionals in SMD water, and in ωB97M-V also in C-PCM and a vacuum, 4 runs (28 atoms): 748 to 1,331 s each on 8 vCPUs (AMD EPYC, Intel Xeon).", "vibrations by B3LYP-D4 in C-PCM water, in PySCF, 2 runs (28 atoms): 1,016 to 1,226 s each on 32 vCPUs (AMD EPYC, Intel Xeon).", "vibrations by B3LYP-D4 in C-PCM water, in PySCF, 6 runs (19 to 25 atoms): 454 to 1,653 s each on 16 vCPUs (AMD EPYC).", "a search of outer waters by a learned potential (OrbMol-v2, with a cheap continuum), 9 runs (39 to 64 atoms): 526 to 1,706 s each on 32 vCPUs (AMD EPYC, Intel Xeon).", "relaxation with outer waters by B3LYP-D4 in C-PCM water, in PySCF, 12 runs (58 to 64 atoms): 1,242 to 2,666 s each on 32 vCPUs (AMD EPYC, Intel Xeon).", "a search of outer waters by a learned potential (OrbMol-v2, with a cheap continuum), with a closed-shell stand-in for the centre, 6 runs (58 to 64 atoms): 1,697 to 2,475 s each on 32 vCPUs (AMD EPYC).", "def2-TZVPD single points in PySCF, in three functionals in SMD water, 6 runs (58 to 64 atoms): 1,096 to 1,954 s each on 32 vCPUs (AMD EPYC, Intel Xeon).", "vibrations with outer waters by B3LYP-D4 in C-PCM water, in PySCF, 18 runs (39 to 61 atoms): 663 to 3,749 s each on 32 vCPUs (AMD EPYC, Intel Xeon).", "relaxation with outer waters by B3LYP-D4 in C-PCM water, in PySCF, 3 runs (39 atoms): 289 to 474 s each on 16 vCPUs (AMD EPYC, Intel Xeon).", "def2-TZVPD single points in PySCF, in three functionals in SMD water, 3 runs (39 atoms): 1,070 to 1,214 s each on 8 vCPUs (AMD EPYC)."]}